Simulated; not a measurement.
{"formula": "Ta6S", "space_group": "P-1", "property": "phonon spectrum", "method": {"name": "harmonic phonons by finite displacements in r²SCAN", "program": "The DFT code for the forces and phonopy 4.13 for the interpolation, with our own scripts for the force constants and sums", "known_error": "In our tests on crystals that r²SCAN makes metals without moments, the entropy at 298 K was typically 2% from the measured one and at worst 13% too low (13 crystals), the highest optical frequency at Γ, without any longitudinal shift, typically 4% and at worst 14% (14), and the zone's boundary wasn't tested."}, "notes": ["The force constants are from frozen waves at 12 distinct wavevectors, on a superlattice that is at least 15 Å across.", "The k-mesh stands for a supercell 39 Å across, and not the 48 or more that we aim at in a metal, to keep within our limits on one calculation's memory and time.", "The electrons are smeared by 0.15 eV, which weakens any anomaly that comes from the Fermi surface.", "The sums over the modes are given whether or not the crystal survives to each temperature, and leave out anharmonicity, thermal expansion and the electrons' part.", "The k-points can move a metal's low modes far: in our tests a denser mesh raised one by half in one metal, and made a large imaginary one real in another.", "An instability that the Fermi surface causes between the calculated wavevectors could be missed, as could a weak one to a uniform strain.", "The Debye temperature is that of a Debye spectrum with the same mean frequency, and can lie far from the usual one, which rests on the sound waves.", "The dispersion's lines are in the reciprocal axes of the conventional cell, and run from Γ up to the wave that doubles the primitive cell. A point with * is interpolated, which is least sure for the lowest branches, and can make a real mode imaginary.", "Wavevectors q are in the reciprocal axes of the conventional cell.", "The values leave out spin–orbit coupling."], "structure": {"cell": {"a": 5.246, "b": 7.547, "c": 7.548, "alpha": 113.9, "beta": 98.35, "gamma": 109.03}, "sites": [["Ta", "1a", 0, 0, 0], ["Ta", "1d", 0.5, 0, 0], ["Ta", "2i", 0.0022, 0.3707, 0.2949], ["Ta", "2i", 0.1498, 0.721, 0.1501], ["Ta", "2i", 0.2283, 0.0641, 0.6911], ["Ta", "2i", 0.441, 0.2262, 0.4092], ["Ta", "2i", 0.4719, 0.4248, 0.1362], ["S", "2i", 0.0733, 0.3001, 0.585]], "relaxed_in": "r²SCAN", "starting_structure": "a measured one from the Crystallography Open Database"}, "values": {"has_imaginary_modes": false, "highest_frequency_cm-1": 396, "optical_frequencies_at_gamma_cm-1": [76, 87, 90, 96, 100, 104, 107, 107, 114, 114, 116, 120, 122, 126, 128, 131, 133, 136, 139, 141, 144, 145, 153, 154, 155, 156, 164, 169, 171, 180, 185, 199, 250, 283, 288, 371, 371, 391, 394], "frequencies_at_zone_boundary_cm-1": {"q = (0, 0, 1/2)": [38, 62, 62, 68, 90, 91, 96, 98, 102, 104, 104, 113, 114, 119, 119, 120, 129, 130, 133, 134, 136, 138, 141, 143, 144, 148, 150, 152, 157, 160, 170, 171, 176, 185, 200, 248, 281, 285, 370, 372, 393, 393], "q = (0, 1/2, 1/2)": [42, 57, 62, 68, 88, 89, 94, 97, 99, 103, 110, 110, 112, 118, 119, 121, 128, 131, 134, 135, 138, 139, 139, 144, 147, 149, 151, 153, 157, 160, 169, 172, 176, 188, 198, 250, 284, 289, 371, 374, 391, 394], "q = (1/2, 1/2, 0)": [48, 69, 72, 75, 82, 85, 92, 93, 104, 106, 110, 111, 111, 114, 119, 119, 124, 125, 128, 131, 133, 136, 144, 145, 146, 151, 157, 160, 162, 165, 171, 176, 179, 186, 201, 204, 285, 289, 374, 376, 394, 395], "q = (0, 1/2, 0)": [60, 62, 65, 67, 77, 88, 90, 98, 101, 101, 107, 111, 113, 121, 124, 126, 128, 132, 133, 135, 135, 136, 142, 142, 144, 151, 153, 154, 159, 163, 167, 168, 171, 183, 199, 252, 283, 286, 367, 373, 389, 393], "q = (1/2, 0, 1/2)": [60, 66, 72, 80, 82, 87, 92, 95, 100, 104, 106, 106, 108, 116, 118, 119, 122, 124, 129, 131, 134, 139, 144, 145, 148, 150, 156, 160, 167, 168, 170, 172, 180, 189, 203, 207, 283, 288, 370, 373, 395, 396], "q = (1/2, 0, 0)": [61, 64, 68, 72, 89, 92, 96, 97, 100, 104, 105, 106, 113, 115, 118, 121, 124, 126, 129, 131, 132, 140, 140, 141, 147, 149, 150, 160, 164, 169, 174, 174, 178, 190, 205, 208, 282, 288, 374, 374, 393, 395], "q = (1/2, 1/2, 1/2)": [62, 73, 77, 85, 85, 92, 93, 96, 97, 103, 104, 106, 109, 110, 114, 114, 120, 130, 132, 135, 138, 138, 143, 145, 147, 151, 156, 157, 159, 168, 169, 177, 178, 188, 204, 207, 282, 288, 373, 375, 394, 395]}, "dispersion_cm-1": {"(ζ, 0, 0)": {"ζ = 0": [0, 0, 0, 76, 87, 90, 96, 101, 104, 107, 107, 114, 114, 116, 120, 122, 126, 128, 131, 133, 137, 139, 141, 145, 145, 153, 154, 155, 156, 164, 169, 171, 180, 185, 199, 250, 283, 289, 371, 371, 391, 394], "ζ = 1/4": [33, 41, 71, 79, 85, 88, 91, 98, 102, 106, 106, 110, 116, 117, 121, 123, 124, 127, 129, 129, 135, 138, 140, 143, 148, 152, 153, 156, 162, 164, 170, 174, 181, 186, 197, 235, 282, 288, 372, 373, 392, 394], "ζ = 1/2": [61, 64, 68, 72, 89, 92, 96, 97, 100, 104, 105, 106, 113, 115, 118, 121, 124, 126, 129, 131, 132, 140, 140, 141, 147, 149, 150, 160, 164, 169, 174, 174, 178, 190, 205, 208, 282, 288, 374, 374, 393, 395]}, "(0, ζ, 0)": {"ζ = 0": [0, 0, 0, 76, 87, 90, 96, 101, 104, 107, 107, 114, 114, 116, 120, 122, 126, 128, 131, 133, 137, 139, 141, 145, 145, 153, 154, 155, 156, 164, 169, 171, 180, 185, 199, 250, 283, 289, 371, 371, 391, 394], "ζ = 1/4*": [33, 35, 60, 73, 82, 90, 94, 98, 100, 103, 105, 111, 114, 119, 122, 124, 126, 131, 132, 135, 137, 138, 141, 144, 147, 149, 151, 153, 158, 165, 167, 171, 178, 184, 198, 251, 283, 287, 368, 373, 390, 393], "ζ = 1/2": [60, 62, 65, 67, 77, 88, 90, 98, 101, 101, 107, 111, 113, 121, 124, 126, 128, 132, 133, 135, 135, 136, 142, 142, 144, 151, 153, 154, 159, 163, 167, 168, 171, 183, 199, 252, 283, 286, 367, 373, 389, 393]}, "(0, 0, ζ)": {"ζ = 0": [0, 0, 0, 76, 87, 90, 96, 101, 104, 107, 107, 114, 114, 116, 120, 122, 126, 128, 131, 133, 137, 139, 141, 145, 145, 153, 154, 155, 156, 164, 169, 171, 180, 185, 199, 250, 283, 289, 371, 371, 391, 394], "ζ = 1/4*": [24, 33, 59, 72, 83, 90, 96, 97, 101, 104, 109, 112, 114, 118, 121, 124, 126, 128, 133, 135, 137, 140, 141, 143, 147, 150, 152, 154, 157, 159, 169, 172, 178, 186, 199, 249, 282, 287, 370, 372, 392, 393], "ζ = 1/2": [38, 62, 62, 68, 90, 91, 96, 98, 102, 104, 104, 113, 114, 119, 119, 120, 129, 130, 133, 134, 136, 138, 141, 143, 144, 148, 150, 152, 157, 160, 170, 171, 176, 185, 200, 248, 281, 285, 370, 372, 393, 393]}}, "density_of_states": {"bin_width_cm-1": 20, "percent_of_modes": [0, 1, 3, 6, 10, 15, 17, 16, 10, 5, 1, 1, 1, 0, 5, 0, 0, 0, 5, 5]}, "mean_frequency_cm-1": 161, "mean_frequency_by_element_cm-1": {"Ta": 133, "S": 329}, "debye_temperature_of_the_mean_frequency_K": 308, "widest_gap_cm-1": 77, "branch_groups": [{"branches": 36, "range_cm-1": [0, 252], "kinetic_energy_percent": {"Ta": 98}}, {"branches": 2, "range_cm-1": [281, 290], "kinetic_energy_percent": {"S": 86, "Ta": 14}}, {"branches": 2, "range_cm-1": [367, 376], "kinetic_energy_percent": {"S": 92}}, {"branches": 2, "range_cm-1": [389, 396], "kinetic_energy_percent": {"S": 93}}], "zero_point_energy_meV_per_atom": 29.9, "vibrational_free_energy_meV_per_atom": {"50 K": 29, "100 K": 25, "200 K": 5, "298 K": -27, "600 K": -166, "1000 K": -410}, "vibrational_entropy_J_per_K_mol_atoms": {"50 K": 3.8, "100 K": 12.5, "200 K": 26.1, "298 K": 35.2, "600 K": 52.1, "1000 K": 64.7}, "isochoric_heat_capacity_J_per_K_mol_atoms": {"50 K": 8.3, "100 K": 16.7, "200 K": 22.0, "298 K": 23.5, "600 K": 24.6, "1000 K": 24.8}, "isochoric_specific_heat_at_298_K_J_per_g_K": 0.147, "mean_on_site_force_constant_N_per_m": {"Ta": 212, "S": 217}, "rms_displacement_along_one_axis_at_298_K_Å": {"Ta": 0.062, "S": 0.07}, "rms_displacement_along_one_axis_at_0_K_Å": {"Ta": 0.028, "S": 0.044}, "rms_displacement_by_axis_at_298_K_Å": {"Ta": {"a": 0.064, "b": 0.062, "c": 0.06}, "S": {"a": 0.082, "b": 0.062, "c": 0.062}}}, "ground_state": {"method": "r²SCAN", "program": "dft", "energy_above_hull_meV_per_atom": 0, "magnetic_order": "none"}, "notes_on_the_results": {"notes": ["The zone's boundary is listed only where a wave doubles the cell. The softest mode there has 98% of its kinetic energy on Ta, and moves the atoms mostly along a. Ta moves furthest."]}, "run_times": {"this_property": ["r²SCAN single point, 292 runs: from 18 s (14 atoms, 192 k-points) to 3.4 min (56 atoms, 48 k-points) on 16 vCPUs, summing to 5.3 h.", "phonopy, phonon spectrum and thermal properties from given force constants (14 atoms): 2 s on 4 vCPUs (AMD EPYC).", "phonopy, phonon density of states from given force constants (14 atoms): 2 s on 4 vCPUs (AMD EPYC).", "phonopy, phonon dispersion from given force constants (14 atoms): 1 s on 4 vCPUs (AMD EPYC).", "Together these used 84 vCPU-hours."]}}